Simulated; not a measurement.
{"property": "XPS core-level shifts at a defect", "host": "zinc-blende InP", "formula": "InP", "space_group": "F-43m", "defect": "Ti on a site of In", "symbol": "Ti_In(+1)", "charge": 1, "series": ["Core-level shifts of the host's atoms around a guest on a site of In in zinc-blende InP"], "method": "Every value is calculated by DFT, and not measured, in the plane-wave PAW program VASP 6.6.1. The cell has 216 sites, on a lattice from r²SCAN in our DFT code, with one mean-value k-point, a cutoff of 320 eV and the PAW files In, P_GW and Ti_sv. The In that gets a hole has In_d instead, whose d shell is in the valence, both with the hole and without, but not in the relaxation or the table of atoms. The start is the lowest state of this charge in an earlier search of many sites, shapes and spins, in r²SCAN and HSE06. Its relaxation is in the meta-GGA r²SCAN, as a closed shell. That state's bonds, charges and core levels are used to choose at most three atoms, within 5.5 Å of the defect. On that structure, r²SCAN, the screened hybrid HSE06 and the GGA PBEsol give each one's binding energy as the difference of two total energies (ΔSCF), without and with a whole core hole. Its electron leaves the cell, the valence electrons relax, and the atoms and the other core electrons are held. The hole has no spin, and there is no spin–orbit coupling. Such an energy holds a constant of the PAW file, so only its shift is given, from a reference in the same supercell. Our own code aligns each cell with the perfect one by its far atoms' core levels, and takes out the potential of a charged defect's images, as Kumagai and Oba's point charges (Phys. Rev. B 89, 195205) in the crystal's calculated static permittivity. Bader charges are from critic2, with the smooth valence density summed in the whole density's basins, so they can differ from all-electron ones. The warm-ups start from neutral atoms' density, which in a charged cell draws a harmless warning from VASP's mixer (BRMIX).", "definitions": "A positive shift is to a higher binding energy. It's that between two peaks of one sample, with one Fermi level, in the limit of few defects. A defect that moves the Fermi level also moves all the peaks together, which isn't counted. A charged defect's own potential is counted, with no screening by free carriers or by a nearby defect of the other sign. The initial-state part is from the Kohn–Sham core level in the ground state, and the screening part is the rest, which is negative where the electrons screen the hole better than at the reference. The final state is the one that an SCF with a closed shell reached, and there are no satellites, widths or intensities. Few atoms lie beside a dilute defect, so a shift doesn't show that its peak could be seen. A small v is a vacancy.", "lab_check": "This method missed its lab check, whose mark was a mean miss of 25%. On 36 shifts of a host's atom with one or two known bonds changed, r²SCAN's mean miss was 0.63 eV, or 56% of the measured shifts' mean size (59% in HSE06 and 52% in PBEsol). Of the 34 that were measured at 0.3 eV or more, it gave 33 the right sign and 1 almost no shift, but it gave the smaller shift of Si–H in silicon the wrong sign. All are lines of O, C, Si, Ge or As, so no metal's line was checked, and none was measured at a lone defect in a bulk crystal. They are of the same bond at a surface, at an interface or in a film, where its strain, screening and charge differ. Our shift was too large in 13 of the 14 where our defect was charged (mostly O–H), and too small in 15 of the 22 where it was neutral. On 6 shifts between two forms of a guest, mostly in heavily doped or implanted samples, r²SCAN's mean miss was 2.55 eV (89%), with every sign right. Most of that miss is from two shifts in SiO₂ between forms of opposite charge, which it made about 2.5 times too large.", "known_error": "In our tests in r²SCAN, a cell about twice as large moved 35 shifts at 16 charged defects by a mean 0.02 eV (1.5% of their mean size) and at most 0.08, and 12 shifts at 6 neutral ones by a mean 0.04 eV (6%) and at most 0.15, at a deep defect in silicon. A cutoff of 600 eV with harder PAW files for the light elements moved 20 shifts by a mean 0.01 eV (0.7%). Like atoms' core levels in the perfect cells differ by up to 0.04 eV, and mostly by under 0.01, so a shift of under 0.1 eV means little. Searching 47 defects again, with three times the random moves, found a state that was over 0.1 eV lower at 5 of their 154 stable charges (3%), all in oxides.", "notes": ["Ti's own line isn't given, as this defect is the reference for Ti's other forms in this crystal.", "With one k-point, atoms that should be alike beside a deep defect in silicon can differ in their places and shifts, and the most shifted of them is the one given. This host's narrow gap probably gives it the same error.", "In our tests on a few gas molecules, the frozen core of this PAW file for P made P 2p shifts about 8% larger than all-electron ΔSCF's in PySCF."], "lines": [{"line": "P 2p", "atom": "P2", "which": "the P whose bonds the defect changes most, or one of several such, which is on or near a site of its own, 2.4 Å from the nearest part of the defect", "neighbours_in_r²SCAN": "1 Ti at 2.40 Å and 3 In at 2.61 Å", "Bader_charge_in_r²SCAN_e": -0.98, "against": "the line of P in the perfect crystal", "shift_eV": {"r²SCAN": 0.23, "HSE06": 0.25, "PBEsol": 0.19}, "agreement_between_methods": "The three methods agree on the sign. They span 0.06 eV, or 27% of their mean size.", "parts_in_r²SCAN_eV": {"initial_state": 0.21, "screening": 0.02}, "alignment_and_images_included_in_r²SCAN_eV": 0.16, "reference_sites_in_r²SCAN": [{"neighbours": "4 In at 2.56 Å", "Bader_charge_e": -0.82}]}, {"line": "In 3d", "atom": "In6", "which": "of the In at and around the defect, the one with the largest initial-state shift, which is on or near a site of its own, 4.2 Å from the nearest part of the defect", "neighbours_in_r²SCAN": "4 P at 2.55 to 2.61 Å", "Bader_charge_in_r²SCAN_e": 0.83, "against": "the line of In in the perfect crystal", "shift_eV": {"r²SCAN": 0.27, "HSE06": 0.29, "PBEsol": 0.24}, "agreement_between_methods": "The three methods agree on the sign. They span 0.05 eV, or 19% of their mean size.", "parts_in_r²SCAN_eV": {"initial_state": 0.29, "screening": -0.02}, "alignment_and_images_included_in_r²SCAN_eV": 0.15, "reference_sites_in_r²SCAN": [{"neighbours": "4 P at 2.56 Å", "Bader_charge_e": 0.82}]}], "structure_in_r²SCAN": {"shape": "One Ti lies on a 4-fold site of In, with 4 P at 2.40 to 2.41 Å.", "largest_force_eV_per_Å": 0.02, "nearest_and_most_shifted_atoms": {"columns": "atom, x, y and z (Å from the defect's middle), Bader charge (e), and initial-state shift (eV; In 3d and P 2p) from its own site in the perfect crystal, or for one of the defect's own atoms from its reference. The initial-state shifts of In are rough here, with the d shell frozen, which has moved them by up to 0.6 eV, or more than their size", "rows": ["Ti1 0.000 0.000 0.000 +1.55 –", "P2 -1.389 1.390 -1.387 -0.98 +0.21", "P3 1.386 -1.385 -1.395 -0.98 +0.22", "P4 -1.395 -1.386 1.388 -0.98 +0.22", "P5 1.387 1.396 1.387 -0.98 +0.22", "In6 0.015 -2.939 2.941 +0.83 +0.33", "In7 2.942 -2.939 0.017 +0.83 +0.33", "In8 2.941 -0.014 2.941 +0.83 +0.33", "In9 -2.946 -2.940 -0.022 +0.82 +0.33", "In10 -0.022 -2.940 -2.948 +0.82 +0.32", "In11 2.942 0.026 -2.947 +0.82 +0.33", "In12 2.941 2.948 -0.023 +0.82 +0.33", "In13 -2.946 0.024 2.943 +0.82 +0.33", "In14 -0.021 2.949 2.942 +0.82 +0.33", "In15 -2.945 -0.014 -2.945 +0.83 +0.33", "In16 0.016 2.947 -2.944 +0.83 +0.33", "In17 -2.945 2.949 0.017 +0.83 +0.33"]}, "primitive_cell_Å": ["2.9534 -2.9534 0.0000", "-2.9534 0.0000 -2.9533", "2.9534 2.9534 0.0000"], "supercell_matrix": [[-3, -6, -3], [-3, 0, 3], [-3, 0, -3]], "nearest_image_Å": 17.7}, "run_times": ["r²SCAN relaxation in VASP, with core levels and a triplet's single point (216 atoms): 1,616 s on 16 vCPUs (AMD EPYC).", "r²SCAN relaxation of the perfect cell in VASP, with core levels (216 atoms): 286 s on 16 vCPUs (Intel Xeon).", "r²SCAN single point in VASP, and its Bader charges in critic2, 2 runs (216 atoms): 446 to 1,383 s each on 16 vCPUs (AMD EPYC).", "r²SCAN single points without a core hole and with each, in VASP, from a semilocal warm-up, 4 runs (216 atoms): 729 to 2,769 s each on 16 vCPUs (AMD EPYC, Intel Xeon).", "HSE06 single point without a core hole, in VASP, from a semilocal warm-up, 4 runs (216 atoms): 2,113 to 3,481 s each on 16 vCPUs (AMD EPYC, Intel Xeon).", "HSE06 single point with a core hole, in VASP, from a semilocal warm-up, 4 runs (216 atoms): 1,619 to 2,738 s each on 16 vCPUs (AMD EPYC, Intel Xeon).", "PBEsol single points without a core hole and with each, in VASP, from a semilocal warm-up, 4 runs (216 atoms): 291 to 962 s each on 16 vCPUs (AMD EPYC, Intel Xeon).", "PBEsol single point without a core hole, in VASP, from a semilocal warm-up (216 atoms): 126 s on 16 vCPUs (Intel Xeon)."]}